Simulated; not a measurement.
{"formula": "BaPtAs", "space_group": "P-6m2", "property": "orbital make-up of the electronic states", "method": {"name": "r²SCAN+rVV10, with Löwdin's projections of the states", "program": "our DFT code", "known_error": "In our tests on 61 crystals, our DFT code and VASP agreed within 0.05 eV on a centre and 1 point on a share nine times in ten, but another choice of orbitals often changes a share by 10 to 60% of itself, and typically moves a centre by 0.1 eV, or by 0.3 for an early metal's d and 0.7 for a metal's p."}, "notes": ["Our DFT code projects the states on free atoms' orbitals, made orthogonal by Löwdin's method, and our own script averages over energy, so counts and shares are approximate.", "A shell's centre is the mean energy of the middle 80% of its filled states, over all its element's atoms, and its marks are the means around their 10% and 90% points. Its count includes its share of the bonds, so a formally empty shell has one too.", "Energies are from the Fermi level, and states are counted down to −12 eV, or −17 for Ba 5p, As 4s and As 4p. A shell may have gaps between its marks, so its centre is a mean and needn't be a level. Weight in a distant band can pull a mark far out, and the centre too.", "Densities of states are of both spins, and are converged to about 5%, except beside narrow peaks and in dips. Those at the Fermi level are averaged over about 0.1 eV, so beside a steep edge they take in its tail.", "The rest of the states lies in shells that aren't named, such as most elements' outer s, or in no orbital, as between the atoms. Most metals' empty p shells aren't projected on, so their neighbours' counts and shares take in part of that weight.", "The empty d shell of Ba is projected on for the shares, and not for the counts.", "The d shell of Ba is wide enough to take in part of the neighbours' states, so its weight at the Fermi level can be too high.", "These states are calculated without spin–orbit coupling, which would split Ba 5p and Pt 5d."], "values": {"filled_shells": {"Ba 5p": {"electrons_per_atom": 6.0, "centre_eV": -13.13, "lower_mark_eV": -13.5, "upper_mark_eV": -12.1}, "Pt 5d": {"electrons_per_atom": 9.2, "centre_eV": -2.88, "lower_mark_eV": -4.6, "upper_mark_eV": -1.1}, "As 4s": {"electrons_per_atom": 1.7, "centre_eV": -10.85, "lower_mark_eV": -12.4, "upper_mark_eV": -6.1}, "As 4p": {"electrons_per_atom": 4.1, "centre_eV": -2.89, "lower_mark_eV": -5.2, "upper_mark_eV": -0.3}}, "states_at_the_fermi_level_per_eV_per_atom": 0.55, "mean_states_per_eV_per_atom_in_ranges_from_the_fermi_level": {"−1.5 to 0 eV": 0.72, "−0.3 to 0 eV": 1.06, "0 to 0.3 eV": 0.38, "0 to 1.5 eV": 0.3}, "shares_at_the_fermi_level_percent": {"As 4p": 41, "Pt 5d": 33, "Ba 5d": 17, "As 4s": 2, "the rest": 6}, "states_at_the_fermi_level_per_eV_per_atom_of_its_element": {"Ba 5d": 0.29, "Pt 5d": 0.55, "As 4s": 0.03, "As 4p": 0.69}}, "structure": {"cell": {"a": 4.314, "c": 4.774}, "sites": [["Ba", "1a", 0, 0, 0], ["Pt", "1d", "1/3", "2/3", 0.5], ["As", "1f", "2/3", "1/3", 0.5]], "relaxed_in": "r²SCAN+rVV10", "starting_structure": "a calculated one from the Alexandria database"}, "ground_state": {"method": "r²SCAN+rVV10", "program": "our DFT code", "energy_above_hull_meV_per_atom": 23, "magnetic_order": "none"}, "notes_on_the_results": {"notes": ["Within 1.5 eV of the Fermi level the density of states, per eV and atom and averaged over about 0.1 eV, is highest (1.20) at −0.25 eV. It stays above half of that from −0.42 to −0.03 eV. Within 1.5 eV of the Fermi level it is lowest (0.15) at +1.00 eV.", "The remaining notes are on the crystal's structure and ground state.", "The crystal lies 23 meV per atom above another structure of this formula, one from the Materials Project in space group P2_13.", "Spin–orbit coupling takes the ground state's density of states at the Fermi level from 0.55 to 0.68 per eV per atom."]}, "run_times": {"this_property": ["Our DFT code, r²SCAN+rVV10 single point with density of states, 2 runs (3 atoms, 800 k-points, 4,536-point k-mesh for the density of states): 25 to 32 s each on 4 vCPUs (AMD EPYC).", "Of these, the runs added for the analysis of the shells (methods run: r²SCAN+rVV10) used 1.7 vCPU-minutes.", "Of these, the runs added for the analysis of the Fermi level (methods run: r²SCAN+rVV10) used 2.1 vCPU-minutes.", "A calculation may also rest on runs that weren't added for it."]}}